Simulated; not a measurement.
{"formula": "BaTaRuAs2", "space_group": "I-4m2", "property": "orbital make-up of the electronic states", "method": {"name": "r²SCAN, with Löwdin's projections of the states", "program": "our DFT code", "known_error": "In our tests on 61 crystals, our DFT code and VASP agreed within 0.05 eV on a centre and 1 point on a share nine times in ten, but another choice of orbitals often changes a share by 10 to 60% of itself, and typically moves a centre by 0.1 eV, or by 0.3 for an early metal's d and 0.7 for a metal's p."}, "notes": ["Our DFT code projects the states on free atoms' orbitals, made orthogonal by Löwdin's method, and our own script averages over energy, so counts and shares are approximate.", "A shell's centre is the mean energy of the middle 80% of its filled states, over all its element's atoms, and its marks are the means around their 10% and 90% points. Its count includes its share of the bonds, so a formally empty shell has one too.", "Energies are from the Fermi level, and states are counted down to −12 eV, or −17 for Ba 5p, Ta 5d, As 4s and As 4p. A shell may have gaps between its marks, so its centre is a mean and needn't be a level. Weight in a distant band can pull a mark far out, and the centre too.", "Densities of states are of both spins, and are converged to about 5%, except beside narrow peaks and in dips. Those at the Fermi level are averaged over about 0.1 eV, so beside a steep edge they take in its tail.", "The rest of the states lies in shells that aren't named, such as most elements' outer s, or in no orbital, as between the atoms. Most metals' empty p shells aren't projected on, so their neighbours' counts and shares take in part of that weight.", "The empty d shell of Ba is projected on for the shares, and not for the counts.", "The d shell of Ba is wide enough to take in part of the neighbours' states, so its weight at the Fermi level can be too high.", "These states are calculated without spin–orbit coupling, which would split Ba 5p and Ta 5d."], "values": {"filled_shells": {"Ba 5p": {"electrons_per_atom": 6.0, "centre_eV": -14.45, "lower_mark_eV": -14.9, "upper_mark_eV": -13.5}, "Ta 5d": {"electrons_per_atom": 4.0, "centre_eV": -3.05, "lower_mark_eV": null, "upper_mark_eV": -0.7}, "Ru 4d": {"electrons_per_atom": 7.4, "centre_eV": -2.64, "lower_mark_eV": -4.9, "upper_mark_eV": -0.7}, "As 4s": {"electrons_per_atom": 1.6, "centre_eV": -11.74, "lower_mark_eV": -12.7, "upper_mark_eV": -7.8}, "As 4p": {"electrons_per_atom": 4.0, "centre_eV": -3.88, "lower_mark_eV": -5.5, "upper_mark_eV": -1.8}}, "states_at_the_fermi_level_per_eV_per_atom": 0.55, "mean_states_per_eV_per_atom_in_ranges_from_the_fermi_level": {"−1.5 to 0 eV": 0.45, "−0.3 to 0 eV": 0.42, "0 to 0.3 eV": 0.47, "0 to 1.5 eV": 0.7}, "shares_at_the_fermi_level_percent": {"Ru 4d": 35, "Ta 5d": 33, "As 4p": 14, "Ba 5d": 11, "As 4s": 1, "the rest": 5}, "states_at_the_fermi_level_per_eV_per_atom_of_its_element": {"Ba 5d": 0.3, "Ta 5d": 0.9, "Ru 4d": 0.96, "As 4s": 0.019, "As 4p": 0.2}}, "structure": {"cell": {"a": 3.974, "c": 14.176}, "sites": [["Ba", "2a", 0, 0, 0], ["Ta", "2c", 0, 0.5, 0.25], ["Ru", "2d", 0, 0.5, 0.75], ["As", "4e", 0, 0, 0.3648]], "relaxed_in": "r²SCAN", "starting_structure": "a calculated one from the Alexandria database"}, "ground_state": {"method": "r²SCAN", "program": "our DFT code", "energy_above_hull_meV_per_atom": 69, "magnetic_order": "none"}, "notes_on_the_results": {"notes": ["Part of Ta 5d lies far down, among the s bands, which pull its lower mark down to −7.2 eV, so that isn't given as a value.", "Within 1.5 eV of the Fermi level the density of states, per eV and atom and averaged over about 0.1 eV, is highest (1.25) at +0.90 eV. It stays above half of that from +0.48 to +1.18 eV. Within 1.5 eV of the Fermi level it is lowest (0.30) at +1.30 eV."]}, "run_times": {"this_property": ["Our DFT code, r²SCAN single point with density of states, 2 runs (5 atoms, 9×9×9 k-mesh, 17×17×17 k-mesh for the density of states): 21 to 28 s each on 16 vCPUs.", "Of these, the runs added for the analysis of the shells (methods run: r²SCAN) used 7.5 vCPU-minutes.", "Of these, the runs added for the analysis of the Fermi level (methods run: r²SCAN) used 5.6 vCPU-minutes.", "A calculation may also rest on runs that weren't added for it."]}}